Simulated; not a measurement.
{"formula": "Ca4Ce3PuN8", "space_group": "R-3m", "property": "refractive index and optical absorption", "method": {"name": "r²SCAN by independent particles, moved to HSE06's gap, without excitons, local fields, phonons or spin–orbit coupling", "program": "dft", "known_error": "We have no test on magnets, and in our tests on 54 other crystals with direct gaps over 1.2 eV, it missed the refractive index measured below the gap by 3% on average."}, "notes": ["Spin–orbit coupling, which is left out, splits a partly filled f shell, and may change the gap and this spectrum markedly.", "The onsets share the error of HSE06's gap. We have no test on such magnets, and in our tests on four magnetic dioxides of actinides HSE06 missed the measured gap by 0.3 eV on average.", "The remaining notes are on the crystal's structure and ground state.", "A partly filled 5f shell has several states in r²SCAN, and a calculation can end in one that is up to 0.1 eV per atom above the lowest, with another gap and another ranking of the magnetic orders.", "r²SCAN puts the filled 5f levels of plutonium too high and the empty ones too low, so the real gap may be much wider than r²SCAN's.", "With spin–orbit coupling a gap in r²SCAN is usually too narrow, so it needn't be nearer the real one than the gap without.", "r²SCAN can choose the wrong magnetic order, or give one to a crystal that really has none."], "caution": "Some of these results are doubtful; see the notes after them.", "values": {"refractive_index_at_long_wavelengths": 2.77, "electronic_permittivity": 7.7, "refractive_index_at_589_nm": 3.23, "refractive_index_at_589_nm_by_polarisation": {"across c": 3.4, "along c": 2.87}, "birefringence_at_long_wavelengths": 0.356, "birefringence_at_589_nm": 0.582, "abbe_number": null, "onset_of_direct_absorption_at_1_per_μm_eV": 1.84, "onset_above_band_gap_eV": 0.05, "onset_of_direct_absorption_at_10_per_μm_eV": 2.34, "direct_absorption_at_589_nm_per_μm": 8.0, "efficiency_of_an_ideal_solar_cell_0.5_μm_thick_by_direct_absorption_percent": 25.6}, "structure": {"cell": {"a": 7.102, "c": 17.082}, "sites": [["Ca", "3a", 0, 0, 0], ["Ca", "9e", 0.5, 0, 0], ["Ce", "9d", 0.5, 0, 0.5], ["Pu", "3b", 0, 0, 0.5], ["N", "6c", 0, 0, 0.2405], ["N", "18h", 0.1644, 0.8356, 0.5738]], "relaxed_in": "r²SCAN", "starting_structure": "a calculated one from the Alexandria database"}, "ground_state": {"method": "r²SCAN", "program": "dft", "energy_above_hull_meV_per_atom": 1, "magnetic_order": "ferromagnetic", "kind_of_order_is_decided_in_this_method": false}, "notes_on_the_results": {"notes": ["Every transition is moved up by 0.87 eV, which makes the least direct gap 1.79 eV, as in HSE06. That is also its band gap. The calculated cell is nearly 4 copies of a smaller one, whose bands it folds together, so the least direct gap here may be an indirect gap of that smaller cell.", "The transition across r²SCAN's least direct gap, at Γ in this cell's folded zone, is forbidden or nearly so: its Kane energy 2|p|²/m is under 0.01 eV. The first transition at that point whose mean Kane energy is 1 eV or more lies 1.04 eV higher.", "Some polarisation reaches 1 per μm at 1.82 eV, and at 1.94 eV all of them do, a spread of 0.12 eV. By axis, it is first reached at 1.83 eV across c and 1.94 eV along c.", "Up to 9 eV, the mean ε₂, smoothed by 0.1 eV, has peaks of 7.8 at 3.3 eV and 8.0 at 4.4 eV.", "Light of 589 nm lies above the direct gap, so the index there is the real part of a complex one, which we haven't tested and which can change fast with the wavelength. The mean index doesn't rise from 656 nm to 486, where it is 3.31 and 3.26, so it has no Abbe number.", "Sunlight (AM1.5G) offers 20.0 mA/cm² above the band gap of 1.79 eV, of which a film 500 nm thick on a mirror, with no reflection at its front, absorbs 18.7. With only the radiative loss of a perfect absorber with that gap, a film's efficiency would be 25.6%.", "In a magnet one shift for all transitions is crude, and those within an ion's own shell, which colour many such crystals, are missing. Its magnetic order, with its orbitals, has less symmetry than the given structure, and so adds to any difference between polarisations. Domains, or warmth, would average that part out. With Pu, spin–orbit coupling could lower the edge by anything from almost nothing to about 1.2 eV, and no value from this spectrum is corrected for that. If p, d or f levels of Pu form a band edge, spin–orbit coupling mixes them, which can brighten a weak or forbidden transition, though not one that parity forbids, and can shrink the spread between polarisations. r²SCAN misplaces the f levels of Ce and Pu, so the transitions from or to them are unreliable.", "The order of its spins splits polarisations that the given structure makes alike, so the spread of the onsets is unsure, and the birefringence may owe something to that order.", "The remaining notes are on the crystal's structure and ground state.", "The ground state's moments on plutonium are the spins alone, without the orbital moments that spin–orbit coupling brings. The real moments on plutonium, and their order, may be quite different, or they may vanish.", "The magnetic order is undecided, since an order that lay near or below parallel spins in rougher runs has no final run on this structure.", "A distortion to a lower symmetry shifts atoms by up to 0.03 Å, which is averaged out in the structure that is given."]}, "run_times": {"this_property": ["HSE06 single point with band energies, 2 runs (16 atoms, 3×3×3 k-mesh, bands at 8 k-points, spin-polarised): 9.0 to 13 min each on 16 vCPUs (Intel Xeon).", "PBEsol+U single point, 2 runs (16 atoms, 2×2×2 k-mesh, spin-polarised): 25 to 42 s each on 4 vCPUs (Intel Xeon).", "PBEsol+U search for the lowest filling of the orbitals (16 atoms, 2×2×2 k-mesh, spin-polarised, light settings): 2.8 min on 4 vCPUs (Intel Xeon).", "r²SCAN single point with independent-particle optics, 2 runs (16 atoms, 162 k-points, spin-polarised): 3.0 min (1 k-point for the optics, 90 empty bands) and 23 min (120 empty bands, k·p interpolation between the k-points) on 16 vCPUs (Intel Xeon).", "Together these used 13 vCPU-hours."]}}